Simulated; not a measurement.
{"material": "amorphous SiO₂/largely crystalline HfO₂ with an oxide layer of 50% In and 50% Li", "family": "dipole layers between amorphous silica and largely crystalline hafnia", "design": {"dopant": "Li", "codopant": "In", "share": 50}, "added_cations_1e14_per_cm2": {"In": 3.63, "Li": 3.63}, "method": "Learned potentials made this structure. NEP89 quenched the two films, and PET-MAD relaxed them, and then, with every mass set to 25 u, melted the middle of the stack at 5000 K, held it at 3200 K for 4.5 ps, cooled it to 1400 K in 9 ps and then to 100 K, and relaxed it. r²SCAN at 500 eV (PAW, Γ point, dipole correction) then relaxed it for up to 12 steps, towards 0.12 eV/Å. Atoms tagged 0 stayed where the potentials put them, and those tagged 2 moved as one body. The undoped stacks' and crystalline oxides' values were calculated beforehand in the DFT code, with the same PAW files. A threshold shift is the vacuum step of a blank, which is the same stack with a layer of HfO₂, less this stack's.", "check_against_measurements": "This method missed its check: for six elements, differences between mean shifts were 0.32 V off, where 0.25 was allowed and predicting no change gives 0.44. That supports a large change's direction, and not its size. The other quantities are unchecked. No measured shift was compared for In. No measured shift was compared for Li.", "limits": "There is no silicon channel, gate metal or fixed charge, and the layer was put at the interface by hand. The potentials have no explicit long-range electrostatics. PET-MAD's energies favour large dipoles more than r²SCAN's do, so it probably exaggerates differences between layers. The slab's free faces can set its gap. The melt's height is fixed by an assumed volume for each oxide, which the added thickness mostly repeats.", "note": "This is one small glass. Its step scatters from glass to glass by 0.6 to 1.2 V, depending on the layer, so only the mean of many is a prediction. A state's shares are as the DFT code divides it among the atoms, and another division would give other shares.", "zero_of_the_shifts": "The blank only adds HfO₂ to HfO₂, which should shift nothing, yet its vacuum step lies 0.26 ± 0.05 V from that of the stack with no layer, for an unknown cause. So the zero of these shifts is unsure by about that much, and those from the blank were mostly more negative than the measured ones.", "threshold_shift_of_all_cells_V": {"mean": -0.662, "standard_error": 0.074, "cells": 127, "mean_from_the_stack_with_no_layer": -0.394}, "r2SCAN": {"vacuum_step_hafnia_less_silica_eV": -1.656, "slab_gap_eV": 2.752, "highest_filled_state_shares": {"O": 0.92, "Si": 0.05, "Hf": 0.0, "In": 0.0, "Li": 0.02}, "lowest_empty_state_shares": {"O": 0.55, "Si": 0.04, "Hf": 0.07, "In": 0.32, "Li": 0.01}, "threshold_shift_V": 0.889, "largest_force_left_eV_per_angstrom": 0.076, "dopants": {"In": {"effective_coordination_number": 4.86, "oxygen_bond_angstrom": 2.133, "share_of_its_oxygens_on_Si": 0.61, "share_of_its_oxygens_on_Hf": 0.67}, "Li": {"effective_coordination_number": 2.69, "oxygen_bond_angstrom": 1.897, "share_of_its_oxygens_on_Si": 1.0, "share_of_its_oxygens_on_Hf": 0.1}}, "Si_O_Si_bridges": 40, "oxygens_on_one_Si": 16, "O_O_bonds": 0}, "structure_from_the_learned_potentials": {"cell_angstrom": [10.5, 10.5, 28.0], "elements": "O Si Si O O Si Si O O Si O O O O O O Si Si O O O O O Si O O O O O Si O O Si Si Si O O O O O Si O Si O O Si O Si O O O O O O Si Si Si O Si O Si O O O O O Si Si Si O O O O O Hf O O O O O Hf O Hf O Hf O O O O Hf O O O O O Hf O Hf Hf O Hf O O Hf Hf O O O O Hf O O Hf O O Hf Hf O Hf Hf O Hf Hf O O O Hf O O O O Hf O Hf O O Hf Hf O O O O O O O O In In In O O O In Li Li O O Li O Li", "tags": "1000100101101101111100110000111110100111001011001001100111001011001001112222122121212212112222211222212112121122122112121111112121122112221111111111111111111111", "positions_angstrom": [[1.86, 2.892, 10.747], [0.858, 0.258, 6.45], [0.683, 7.931, 6.102], [0.767, 7.976, 7.732], [4.264, 10.284, 14.345], [5.648, 7.048, 6.357], [1.409, 3.101, 6.515], [3.508, 6.547, 16.802], [6.904, 7.275, 5.304], [1.689, 2.187, 12.156], [1.28, 7.433, 12.451], [8.52, 2.298, 7.978], [6.433, 3.637, 13.0], [5.63, 1.166, 12.613], [2.857, 6.079, 7.822], [3.005, 1.361, 12.636], [4.422, 6.472, 15.32], [6.763, 2.272, 12.234], [9.789, 8.954, 9.318], [2.312, 6.092, 10.406], [10.346, 3.455, 6.257], [1.143, 9.414, 5.568], [1.398, 3.143, 13.442], [1.312, 7.237, 10.844], [4.306, 6.373, 5.701], [8.108, 4.556, 6.756], [7.948, 8.412, 7.389], [8.141, 2.042, 5.504], [8.628, 10.475, 11.178], [7.831, 2.671, 9.42], [10.329, 6.735, 10.439], [8.764, 6.523, 17.212], [8.209, 9.13, 12.025], [8.178, 8.204, 5.768], [4.319, 1.218, 13.57], [1.36, 10.481, 7.973], [1.685, 6.778, 5.574], [3.65, 1.478, 9.34], [6.231, 9.485, 9.335], [3.637, 10.139, 17.047], [8.206, 0.493, 6.058], [6.148, 6.028, 7.505], [9.283, 1.413, 11.502], [6.993, 0.261, 7.153], [0.627, 4.214, 15.584], [0.449, 8.322, 13.511], [1.627, 2.932, 8.102], [8.802, 3.104, 6.581], [1.742, 8.675, 10.113], [5.395, 8.51, 7.086], [6.852, 3.969, 9.007], [9.194, 2.523, 10.319], [4.846, 6.314, 9.849], [9.749, 0.4, 6.572], [2.838, 5.842, 6.228], [2.74, 2.739, 9.33], [9.082, 7.496, 9.74], [7.99, 7.932, 10.916], [6.639, 9.308, 7.821], [1.596, 1.596, 5.882], [1.003, 2.723, 14.978], [2.412, 4.269, 5.942], [7.012, 9.224, 13.071], [6.728, 2.139, 10.552], [9.667, 7.594, 5.579], [8.064, 9.692, 5.063], [3.467, 5.744, 9.313], [0.899, 9.18, 8.823], [7.376, 5.182, 8.073], [8.336, 6.248, 8.918], [0.309, 1.248, 12.04], [3.676, 4.111, 9.354], [4.538, 6.511, 21.125], [4.207, 8.26, 22.936], [3.059, 10.011, 22.51], [7.016, 4.761, 22.89], [7.294, 1.225, 15.374], [9.46, 8.264, 22.933], [7.059, 10.014, 20.931], [0.212, 7.514, 14.887], [0.395, 1.261, 21.404], [0.779, 6.404, 17.239], [5.652, 4.76, 21.412], [10.222, 1.725, 14.956], [3.062, 3.01, 22.508], [1.764, 4.766, 22.886], [3.082, 1.411, 18.66], [7.065, 6.505, 20.929], [5.568, 2.991, 17.281], [7.324, 10.076, 18.755], [4.535, 3.011, 21.117], [4.533, 10.014, 21.126], [9.786, 6.514, 21.12], [1.763, 1.261, 22.876], [9.46, 4.766, 22.937], [2.055, 10.076, 18.769], [3.193, 8.285, 18.865], [8.315, 6.511, 22.513], [5.65, 1.263, 21.415], [9.458, 1.257, 22.932], [8.313, 3.012, 22.518], [6.247, 9.711, 17.063], [1.81, 3.015, 20.924], [1.62, 2.889, 18.801], [4.62, 4.853, 17.722], [7.065, 3.012, 20.932], [5.878, 6.55, 17.654], [9.786, 3.015, 21.128], [0.72, 1.108, 19.335], [8.973, 1.459, 16.537], [9.779, 10.011, 21.115], [7.018, 8.261, 22.882], [9.811, 4.708, 17.487], [1.81, 10.008, 20.923], [1.814, 6.511, 20.924], [7.062, 2.94, 18.799], [7.445, 6.506, 18.847], [4.204, 1.266, 22.936], [4.821, 8.337, 17.584], [3.062, 6.51, 22.511], [2.154, 1.696, 15.628], [3.924, 1.815, 16.838], [2.034, 6.585, 18.85], [5.245, 5.087, 15.566], [0.622, 4.761, 19.191], [0.029, 2.764, 17.527], [0.4, 4.765, 21.409], [3.27, 5.104, 19.135], [1.766, 8.263, 22.88], [8.301, 1.919, 12.698], [0.61, 8.261, 19.228], [8.313, 10.01, 22.512], [7.016, 1.265, 22.891], [9.937, 8.248, 17.485], [5.918, 8.454, 19.293], [4.206, 4.757, 22.931], [0.399, 8.265, 21.405], [5.648, 8.262, 21.412], [8.465, 8.331, 18.951], [5.991, 1.217, 19.312], [5.915, 4.665, 19.295], [4.592, 2.263, 14.808], [9.552, 8.873, 12.922], [8.344, 1.391, 18.497], [5.18, 7.902, 15.431], [1.226, 9.703, 13.82], [6.332, 9.805, 14.915], [1.564, 6.009, 15.273], [2.354, 10.005, 15.415], [1.089, 9.524, 17.052], [3.257, 6.358, 14.226], [2.982, 3.525, 17.225], [6.494, 3.32, 15.12], [10.246, 0.34, 13.699], [5.848, 7.825, 10.143], [8.414, 4.645, 18.955], [8.134, 3.467, 16.613], [5.084, 0.483, 9.738], [8.922, 9.93, 16.93], [5.393, 4.52, 10.236]]}, "structure_after_r2SCAN": {"cell_angstrom": [10.5, 10.5, 28.0], "elements": "O Si Si O O Si Si O O Si O O O O O O Si Si O O O O O Si O O O O O Si O O Si Si Si O O O O O Si O Si O O Si O Si O O O O O O Si Si Si O Si O Si O O O O O Si Si Si O O O O O Hf O O O O O Hf O Hf O Hf O O O O Hf O O O O O Hf O Hf Hf O Hf O O Hf Hf O O O O Hf O O Hf O O Hf Hf O Hf Hf O Hf Hf O O O Hf O O O O Hf O Hf O O Hf Hf O O O O O O O O In In In O O O In Li Li O O Li O Li", "tags": "1000100101101101111100110000111110100111001011001001100111001011001001112222122121212212112222211222212112121122122112121111112121122112221111111111111111111111", "positions_angstrom": [[1.869, 2.833, 10.698], [0.858, 0.258, 6.45], [0.683, 7.931, 6.102], [0.767, 7.976, 7.732], [4.234, 10.104, 14.182], [5.648, 7.048, 6.357], [1.409, 3.101, 6.515], [3.477, 6.375, 16.643], [6.904, 7.275, 5.304], [1.679, 2.065, 12.066], [1.183, 7.303, 12.405], [8.52, 2.298, 7.978], [6.364, 3.531, 12.896], [5.6, 1.047, 12.485], [2.857, 6.079, 7.822], [2.968, 1.188, 12.514], [4.368, 6.291, 15.157], [6.725, 2.168, 12.144], [9.794, 8.96, 9.306], [2.34, 6.058, 10.4], [10.346, 3.455, 6.257], [1.143, 9.414, 5.568], [1.412, 2.998, 13.367], [1.307, 7.185, 10.792], [4.306, 6.373, 5.701], [8.108, 4.556, 6.756], [7.948, 8.412, 7.389], [8.141, 2.042, 5.504], [8.586, 10.426, 11.116], [7.824, 2.668, 9.399], [10.345, 6.69, 10.327], [8.73, 6.312, 17.053], [8.153, 9.068, 11.928], [8.178, 8.204, 5.768], [4.287, 1.05, 13.436], [1.36, 10.481, 7.973], [1.685, 6.778, 5.574], [3.672, 1.452, 9.275], [6.239, 9.469, 9.337], [3.637, 9.948, 16.906], [8.206, 0.493, 6.058], [6.148, 6.028, 7.505], [9.25, 1.358, 11.444], [6.993, 0.261, 7.153], [0.573, 4.043, 15.464], [0.348, 8.206, 13.442], [1.627, 2.932, 8.102], [8.802, 3.104, 6.581], [1.736, 8.644, 10.109], [5.395, 8.51, 7.086], [6.852, 3.969, 9.007], [9.173, 2.52, 10.315], [4.866, 6.272, 9.837], [9.749, 0.4, 6.572], [2.838, 5.842, 6.228], [2.76, 2.711, 9.292], [9.1, 7.48, 9.666], [7.989, 7.868, 10.828], [6.639, 9.308, 7.821], [1.596, 1.596, 5.882], [0.972, 2.546, 14.88], [2.412, 4.269, 5.942], [6.915, 9.103, 12.923], [6.711, 2.071, 10.472], [9.667, 7.594, 5.579], [8.064, 9.692, 5.063], [3.484, 5.714, 9.297], [0.899, 9.18, 8.823], [7.376, 5.182, 8.073], [8.363, 6.226, 8.864], [0.286, 1.151, 11.935], [3.69, 4.083, 9.335], [4.499, 6.3, 20.96], [4.169, 8.049, 22.771], [3.021, 9.8, 22.345], [6.978, 4.55, 22.725], [7.231, 1.055, 15.256], [9.422, 8.053, 22.768], [7.021, 9.803, 20.765], [0.106, 7.378, 14.81], [0.357, 1.05, 21.239], [0.747, 6.206, 17.076], [5.614, 4.549, 21.246], [10.186, 1.562, 14.812], [3.024, 2.799, 22.343], [1.726, 4.555, 22.721], [3.034, 1.197, 18.52], [7.027, 6.294, 20.763], [5.535, 2.804, 17.123], [7.298, 9.875, 18.602], [4.497, 2.8, 20.952], [4.495, 9.803, 20.96], [9.748, 6.303, 20.955], [1.724, 1.05, 22.711], [9.421, 4.555, 22.772], [2.026, 9.862, 18.618], [3.167, 8.085, 18.717], [8.277, 6.3, 22.348], [5.612, 1.052, 21.25], [9.419, 1.046, 22.767], [8.275, 2.801, 22.353], [6.238, 9.486, 16.914], [1.771, 2.804, 20.759], [1.567, 2.664, 18.642], [4.578, 4.664, 17.569], [7.027, 2.8, 20.767], [5.856, 6.344, 17.498], [9.747, 2.804, 20.963], [0.669, 0.885, 19.167], [8.934, 1.261, 16.379], [9.741, 9.8, 20.95], [6.98, 8.05, 22.717], [9.772, 4.508, 17.339], [1.771, 9.797, 20.758], [1.776, 6.3, 20.758], [7.033, 2.744, 18.636], [7.422, 6.313, 18.684], [4.166, 1.054, 22.771], [4.791, 8.133, 17.434], [3.023, 6.299, 22.346], [2.111, 1.509, 15.529], [3.898, 1.619, 16.715], [1.992, 6.394, 18.694], [5.172, 4.896, 15.412], [0.599, 4.554, 19.023], [-0.014, 2.556, 17.365], [0.362, 4.554, 21.244], [3.261, 4.955, 18.987], [1.728, 8.052, 22.715], [8.261, 1.846, 12.641], [0.571, 8.057, 19.062], [8.275, 9.799, 22.347], [6.978, 1.054, 22.726], [9.909, 8.051, 17.288], [5.89, 8.246, 19.135], [4.168, 4.546, 22.766], [0.361, 8.054, 21.24], [5.61, 8.051, 21.247], [8.439, 8.139, 18.766], [5.951, 1.014, 19.138], [5.879, 4.452, 19.13], [4.543, 2.082, 14.683], [9.468, 8.804, 12.867], [8.307, 1.184, 18.339], [5.146, 7.712, 15.278], [1.16, 9.566, 13.73], [6.281, 9.637, 14.787], [1.488, 5.849, 15.103], [2.356, 9.82, 15.273], [1.092, 9.294, 16.892], [3.188, 6.2, 14.075], [2.949, 3.32, 17.12], [6.443, 3.15, 14.995], [10.214, 0.199, 13.561], [5.843, 7.8, 10.147], [8.385, 4.448, 18.819], [8.094, 3.274, 16.485], [5.091, 0.459, 9.698], [8.91, 9.735, 16.729], [5.386, 4.478, 10.247]]}, "run_times": ["melt and quench of 2 cells with the learned potential PET-MAD, 64 runs (160 atoms): 4,083 to 8,524 s each on 4 vCPUs (AMD EPYC).", "r²SCAN relaxation, 127 runs (160 atoms): 105 to 904 s each on 16 vCPUs (AMD EPYC, Intel Xeon).", "HSE06 single point, 4 runs (160 atoms): 442 to 1,433 s each on 16 vCPUs (AMD EPYC, Intel Xeon)."]}